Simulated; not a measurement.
{"series": "XPS lines: A vacancy of O (4-fold in the interior), in a stack of monoclinic HfO₂(010) between TiN(001) electrodes, by its depth", "what_changes": "its depth. The atom with the hole differs too, as each member says", "about": "These values are gathered from the members' own records, and the series may have further members that aren't given here. A pair of members is compared in the methods that have both. The methods disagree on it if two put it in opposite orders, each by more than any stated margin, and it's otherwise too close to tell if one is within that margin. Signs are counted likewise. A percentage is null where the mean size is within the margin. Agreement between methods doesn't show that they're right.", "quantities": [{"quantity": "the change that the defect makes in an atom's Hf 4f binding energy, in eV", "methods_and_checks": ["XPS binding energies by ΔSCF in VASP 6.6.1, with plane waves to 420 eV and PAW potentials, in the meta-GGA r²SCAN, the meta-GGA LAK and the GGA PBEsol, each self-consistent. A binding energy is the total energy with one core electron taken from one atom, less the ground state's, with the atoms held. The valence electrons relax about the hole. The hole is spherical and has no spin, and the other core electrons are frozen, so there are no multiplets, spin–orbit splittings, satellites or widths. The structures were relaxed beforehand in our DFT code's r²SCAN. The runs have the one k-point (¼, ¼, 0), 0.2 eV of Gaussian smearing and no spin. The electron goes to the Fermi level, so the cell stays neutral. The hole's periodic images are removed by this study's own model of a Gaussian charge between grounded plates, with the oxide's calculated optical permittivity. The metal's electrons screen the hole, partly on its own atom, whose gain is counted in the bands within about 1 eV of the Fermi level. Holes are made only in the metal and within about 5.5 Å of it, since in so small a cell a further one and its images can pull the oxide's conduction band down to the Fermi level. The defect has the lowest form that a search found near its site, from starts that were built by rule or proposed by learned potentials. It's named as it was built, and its bonds show what it became. Only a few of the added and near atoms have a hole. Most near ones were picked for a bond to an added atom or for the largest change of their potential in our DFT code, so they aren't typical. The Fermi level sets its charge. Its own images are removed by that model too, with the static permittivity and a charge that is fitted to the far atoms' levels. Each binding energy is calculated as a difference from the same line in a gas. A shift uses no measured value. Against measurements, this study's HSE06 values (r²SCAN's at metals) were off on average by 0.32 eV (28.4%) in 55 shifts of atoms at interfaces or defects (with the right sign in 50 of the 51 of 0.3 eV or more), 0.33 eV (12.1%) in 16 shifts between layers (with the right sign in 16 of the 16 of 0.3 eV or more) and 0.42 eV (42% of a typical shift of 1 eV) in 38 lines counted from another element's or from a metal's Fermi level. Our marks are 25% with nine right signs in ten for each of the first two groups, and 0.5 eV for the third. By those, the first misses. Without GeO₂'s values, whose miss led us to change Ge's PAW file, the first group was 0.29 eV (26.6%) off, and the first misses. 49 more measured values have no calculated one. A measured peak's assignment to a bonding is itself often inferred, and some were measured on another shell, as Ga's and Ge's 3d. As a test of the frozen core, HSE06's shifts between gas molecules were set against all-electron ΔSCF in PySCF: Hf 4f was, on average over 3 shifts, 0.29 eV (21%) too large. Each value is one atom's, in one small model, and atoms of one bonding differ by a few tenths of an eV in a glass. The core is frozen but for the hole."], "members": [{"member": "a vacancy of O (built at O126), 2.0 Å into the monoclinic HfO₂(010) from the electrode's outer plane at interface 1: Hf136, 2.8 Å from the defect's centre, with bonds to six O and one N", "note": "In r²SCAN, LAK and PBEsol the hole on Hf136 in the clean stack takes much of an electron from the metal, so its line is a well-screened state's, up to about 1 eV under the poorly screened one.", "r²SCAN": -0.53, "LAK": -0.51, "PBEsol": -0.49}, {"member": "a vacancy of O (built at O141), 4.4 Å into the monoclinic HfO₂(010) from the electrode's outer plane at interface 1: Hf129, 2.5 Å from the defect's centre, with bonds to six O and one N", "note": "In LAK the hole on Hf129 with the defect takes much of an electron from the metal, so its line is a well-screened state's, up to about 1 eV under the poorly screened one. In r²SCAN, LAK and PBEsol the hole on Hf129 in the clean stack takes much of an electron from the metal, so its line is a well-screened state's, up to about 1 eV under the poorly screened one.", "r²SCAN": -0.41, "LAK": -0.4, "PBEsol": -0.39}, {"member": "a vacancy of O (built at O263), 4.4 Å into the monoclinic HfO₂(010) from the electrode's outer plane at interface 2: Hf273, 2.1 Å from the defect's centre, with bonds to six O and one Hf", "note": "In LAK the hole on Hf273 with the defect takes much of an electron from the metal, so its line is a well-screened state's, up to about 1 eV under the poorly screened one. In r²SCAN and LAK the hole on Hf273 in the clean stack takes much of an electron from the metal, so its line is a well-screened state's, up to about 1 eV under the poorly screened one.", "r²SCAN": -0.55, "LAK": -0.56, "PBEsol": -0.47}, {"member": "a vacancy of O (built at O269), 2.2 Å into the monoclinic HfO₂(010) from the electrode's outer plane at interface 2: Hf279, 2.3 Å from the defect's centre, with bonds to six O and one N", "note": "In r²SCAN, LAK and PBEsol the hole on Hf279 with the defect takes much of an electron from the metal, so its line is a well-screened state's, up to about 1 eV under the poorly screened one. In r²SCAN, LAK and PBEsol the hole on Hf279 in the clean stack takes much of an electron from the metal, so its line is a well-screened state's, up to about 1 eV under the poorly screened one.", "r²SCAN": -0.45, "LAK": -0.44, "PBEsol": -0.39}], "agreement": {"margin": 0.1, "all methods": {"on_each_member's_sign": {"agree": 4, "disagree": 0}, "on_each_pair's_order": {"agree": 0, "disagree": 0, "too_close_to_tell": 6}}, "LAK against r²SCAN": {"on_each_member's_sign": {"agree": 4, "disagree": 0}, "on_each_pair's_order": {"agree": 2, "disagree": 0, "too_close_to_tell": 4}, "mean_difference": 0.0075, "mean_absolute_difference_as_percent_of_the_mean_size": 2.6, "mean_absolute_difference_in_changes_between_members_as_percent_of_their_mean_size": null}, "PBEsol against r²SCAN": {"on_each_member's_sign": {"agree": 4, "disagree": 0}, "on_each_pair's_order": {"agree": 0, "disagree": 0, "too_close_to_tell": 6}, "mean_difference": 0.05, "mean_absolute_difference_as_percent_of_the_mean_size": 10.3, "mean_absolute_difference_in_changes_between_members_as_percent_of_their_mean_size": null}}}, {"quantity": "the change that the defect makes in an atom's O 1s binding energy, in eV", "methods_and_checks": ["XPS binding energies by ΔSCF in VASP 6.6.1, with plane waves to 420 eV and PAW potentials, in the meta-GGA r²SCAN, the meta-GGA LAK and the GGA PBEsol, each self-consistent. A binding energy is the total energy with one core electron taken from one atom, less the ground state's, with the atoms held. The valence electrons relax about the hole. The hole is spherical and has no spin, and the other core electrons are frozen, so there are no multiplets, spin–orbit splittings, satellites or widths. The structures were relaxed beforehand in our DFT code's r²SCAN. The runs have the one k-point (¼, ¼, 0), 0.2 eV of Gaussian smearing and no spin. The electron goes to the Fermi level, so the cell stays neutral. The hole's periodic images are removed by this study's own model of a Gaussian charge between grounded plates, with the oxide's calculated optical permittivity. The metal's electrons screen the hole, partly on its own atom, whose gain is counted in the bands within about 1 eV of the Fermi level. Holes are made only in the metal and within about 5.5 Å of it, since in so small a cell a further one and its images can pull the oxide's conduction band down to the Fermi level. The defect has the lowest form that a search found near its site, from starts that were built by rule or proposed by learned potentials. It's named as it was built, and its bonds show what it became. Only a few of the added and near atoms have a hole. Most near ones were picked for a bond to an added atom or for the largest change of their potential in our DFT code, so they aren't typical. The Fermi level sets its charge. Its own images are removed by that model too, with the static permittivity and a charge that is fitted to the far atoms' levels. Each binding energy is calculated as a difference from the same line in a gas, and put on an absolute scale by the measured O 1s at 539.9 eV in H₂O (as given in Huang, J. Chem. Theory Comput., 20, 7990, 2024). A shift uses no measured value. Against measurements, this study's HSE06 values (r²SCAN's at metals) were off on average by 0.32 eV (28.4%) in 55 shifts of atoms at interfaces or defects (with the right sign in 50 of the 51 of 0.3 eV or more), 0.33 eV (12.1%) in 16 shifts between layers (with the right sign in 16 of the 16 of 0.3 eV or more) and 0.42 eV (42% of a typical shift of 1 eV) in 38 lines counted from another element's or from a metal's Fermi level. Our marks are 25% with nine right signs in ten for each of the first two groups, and 0.5 eV for the third. By those, the first misses. Without GeO₂'s values, whose miss led us to change Ge's PAW file, the first group was 0.29 eV (26.6%) off, and the first misses. 49 more measured values have no calculated one. A measured peak's assignment to a bonding is itself often inferred, and some were measured on another shell, as Ga's and Ge's 3d. Of the shifts in the first two groups, O's 12 were 0.50 eV (32.1%) off. As a test of the frozen core, HSE06's shifts between gas molecules were set against all-electron ΔSCF in PySCF: O 1s was, on average over 15 shifts, 0.02 eV (1%) off. Each value is one atom's, in one small model, and atoms of one bonding differ by a few tenths of an eV in a glass. The core is frozen but for the hole."], "members": [{"member": "a vacancy of O (built at O126), 2.0 Å into the monoclinic HfO₂(010) from the electrode's outer plane at interface 1: O137, 2.0 Å from the defect's centre, with bonds to three Hf", "r²SCAN": 0.72, "LAK": 0.67, "PBEsol": 0.75}, {"member": "a vacancy of O (built at O141), 4.4 Å into the monoclinic HfO₂(010) from the electrode's outer plane at interface 1: O140, 2.4 Å from the defect's centre, with bonds to three Hf", "r²SCAN": 0.31, "LAK": 0.26, "PBEsol": 0.34}, {"member": "a vacancy of O (built at O263), 4.4 Å into the monoclinic HfO₂(010) from the electrode's outer plane at interface 2: O267, 2.5 Å from the defect's centre, with bonds to four Hf", "r²SCAN": 0.14, "LAK": 0.13, "PBEsol": 0.15}, {"member": "a vacancy of O (built at O269), 2.2 Å into the monoclinic HfO₂(010) from the electrode's outer plane at interface 2: O281, 2.9 Å from the defect's centre, with bonds to three Hf and one Ti", "r²SCAN": -0.13, "LAK": -0.13, "PBEsol": -0.12}, {"member": "a vacancy of O (built at O269), 2.2 Å into the monoclinic HfO₂(010) from the electrode's outer plane at interface 2: O282, 2.7 Å from the defect's centre, with bonds to two Hf and one Ti", "r²SCAN": -0.04, "LAK": -0.05, "PBEsol": -0.02}], "agreement": {"margin": 0.1, "all methods": {"on_each_member's_sign": {"agree": 4, "disagree": 0, "too_close_to_tell": 1}, "on_each_pair's_order": {"agree": 9, "disagree": 0, "too_close_to_tell": 1}}, "LAK against r²SCAN": {"on_each_member's_sign": {"agree": 4, "disagree": 0, "too_close_to_tell": 1}, "on_each_pair's_order": {"agree": 9, "disagree": 0, "too_close_to_tell": 1}, "mean_difference": -0.024, "mean_absolute_difference_as_percent_of_the_mean_size": 9.0, "mean_absolute_difference_in_changes_between_members_as_percent_of_their_mean_size": 6.8}, "PBEsol against r²SCAN": {"on_each_member's_sign": {"agree": 4, "disagree": 0, "too_close_to_tell": 1}, "on_each_pair's_order": {"agree": 9, "disagree": 0, "too_close_to_tell": 1}, "mean_difference": 0.02, "mean_absolute_difference_as_percent_of_the_mean_size": 7.5, "mean_absolute_difference_in_changes_between_members_as_percent_of_their_mean_size": 2.9}}}, {"quantity": "the change that the defect makes in an atom's Ti 2p binding energy, in eV", "methods_and_checks": ["XPS binding energies by ΔSCF in VASP 6.6.1, with plane waves to 420 eV and PAW potentials, in the meta-GGA r²SCAN, the meta-GGA LAK and the GGA PBEsol, each self-consistent. A binding energy is the total energy with one core electron taken from one atom, less the ground state's, with the atoms held. The valence electrons relax about the hole. The hole is spherical and has no spin, and the other core electrons are frozen, so there are no multiplets, spin–orbit splittings, satellites or widths. The structures were relaxed beforehand in our DFT code's r²SCAN. The runs have the one k-point (¼, ¼, 0), 0.2 eV of Gaussian smearing and no spin. The electron goes to the Fermi level, so the cell stays neutral. The hole's periodic images are removed by this study's own model of a Gaussian charge between grounded plates, with the oxide's calculated optical permittivity. The metal's electrons screen the hole, partly on its own atom, whose gain is counted in the bands within about 1 eV of the Fermi level. Holes are made only in the metal and within about 5.5 Å of it, since in so small a cell a further one and its images can pull the oxide's conduction band down to the Fermi level. The defect has the lowest form that a search found near its site, from starts that were built by rule or proposed by learned potentials. It's named as it was built, and its bonds show what it became. Only a few of the added and near atoms have a hole. Most near ones were picked for a bond to an added atom or for the largest change of their potential in our DFT code, so they aren't typical. The Fermi level sets its charge. Its own images are removed by that model too, with the static permittivity and a charge that is fitted to the far atoms' levels. Each binding energy is calculated as a difference from the same line in a gas, and put on an absolute scale by the measured Ti 2p₃/₂ at 465.4 eV in TiCl₄ (as given in Kahk, Faraday Discuss., 236, 364, 2022). A shift uses no measured value. Against measurements, this study's HSE06 values (r²SCAN's at metals) were off on average by 0.32 eV (28.4%) in 55 shifts of atoms at interfaces or defects (with the right sign in 50 of the 51 of 0.3 eV or more), 0.33 eV (12.1%) in 16 shifts between layers (with the right sign in 16 of the 16 of 0.3 eV or more) and 0.42 eV (42% of a typical shift of 1 eV) in 38 lines counted from another element's or from a metal's Fermi level. Our marks are 25% with nine right signs in ten for each of the first two groups, and 0.5 eV for the third. By those, the first misses. Without GeO₂'s values, whose miss led us to change Ge's PAW file, the first group was 0.29 eV (26.6%) off, and the first misses. 49 more measured values have no calculated one. A measured peak's assignment to a bonding is itself often inferred, and some were measured on another shell, as Ga's and Ge's 3d. As a test of the frozen core, HSE06's shifts between gas molecules were set against all-electron ΔSCF in PySCF: Ti 2p was, in one shift, 0.29 eV (7%) too large. Each value is one atom's, in one small model, and atoms of one bonding differ by a few tenths of an eV in a glass. The core is frozen but for the hole."], "members": [{"member": "a vacancy of O (built at O126), 2.0 Å into the monoclinic HfO₂(010) from the electrode's outer plane at interface 1: Ti105, 2.1 Å from the defect's centre, with bonds to five N", "r²SCAN": -0.32, "LAK": -0.3, "PBEsol": -0.34}, {"member": "a vacancy of O (built at O269), 2.2 Å into the monoclinic HfO₂(010) from the electrode's outer plane at interface 2: Ti16, 2.3 Å from the defect's centre, with bonds to five N", "r²SCAN": -0.18, "LAK": -0.16, "PBEsol": -0.19}], "agreement": {"margin": 0.1, "all methods": {"on_each_member's_sign": {"agree": 2, "disagree": 0}, "on_each_pair's_order": {"agree": 1, "disagree": 0}}, "LAK against r²SCAN": {"on_each_member's_sign": {"agree": 2, "disagree": 0}, "on_each_pair's_order": {"agree": 1, "disagree": 0}, "mean_difference": 0.02, "mean_absolute_difference_as_percent_of_the_mean_size": 8.0, "mean_absolute_difference_in_changes_between_members_as_percent_of_their_mean_size": 0.0}, "PBEsol against r²SCAN": {"on_each_member's_sign": {"agree": 2, "disagree": 0}, "on_each_pair's_order": {"agree": 1, "disagree": 0}, "mean_difference": -0.015, "mean_absolute_difference_as_percent_of_the_mean_size": 6.0, "mean_absolute_difference_in_changes_between_members_as_percent_of_their_mean_size": 7.1}}}]}